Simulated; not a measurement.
{"formula": "NbC", "space_group": "Fm-3m", "property": "relaxed structure and ground state", "method": {"name": "LAK", "program": "VASP 6.6.1", "in_general": "The crystal is relaxed with density functional theory in VASP, a plane-wave PAW code, using LAK, a meta-GGA functional, with spin. DFT starts from a learned potential's guess (PET-MAD or PET-OMat) where that lies near the starting structure, and from the starting structure too where the guess goes far. A few collinear magnetic orders are tried wherever a moment survives, and the relaxation keeps the starting symmetry unless such an order lowers it. All this is at 0 K, for perfectly ordered crystals, without zero-point energy, spin–orbit coupling, a Hubbard U or long-range dispersion forces. VASP gives the energies, forces and stresses, and our own optimiser moves the atoms and the cell, with the stress corrected for the finite cutoff."}, "structure": {"cell": {"a": 4.51}, "sites": [["Nb", "4a", 0, 0, 0], ["C", "4b", 0.5, 0.5, 0.5]], "relaxed_in": "LAK", "starting_structure": "a measured one from the Crystallography Open Database", "before_relaxation": {"space_group": "Fm-3m", "cell": {"a": 4.469}, "sites": [["Nb", "4a", 0, 0, 0], ["C", "4b", 0.5, 0.5, 0.5]]}}, "values": {"volume_Å3_per_atom": 11.47, "density_g_per_cm3": 7.6, "formation_energy_eV_per_atom": -0.558, "band_gap_eV": 0.0, "magnetic_order": "none"}, "measured": ["Measured at an unlisted temperature: a = 4.469 Å (Wyckoff, Crystal Structures, volume 1, 1963; COD 9008682). The relaxed volume is 2.8% larger."], "notes_on_the_results": {"notes": ["Relaxed NbC: space group Fm-3m, 2 atoms in the primitive cell, 11.47 Å³ per atom, 7.60 g/cm³", "Neighbours: Nb has 6 C at 2.26 Å and 12 Nb at 3.19 Å [NbC₆ octahedron]. C has 6 Nb at 2.26 Å.", "Formation energy: −0.558 eV per atom, from bcc Nb (space group Im-3m) and graphite (space group P6_3/mmc).", "Magnetism: no moments. No lower state came from starting with parallel spins.", "Band gap (LAK): none, so it is a metal. The density of states at the Fermi level, averaged over about 0.1 eV, is 0.35 per eV per atom."]}, "run_times": {"this_calculation": ["VASP, LAK single point, 3 runs (2 atoms, light settings): from 13 s (12×12×12 k-mesh) to 23 s (12×12×12 k-mesh, spin-polarised) on 4 vCPUs (Intel Xeon), summing to 54 s.", "The learned potential PET-OMat, finite-difference Hessian to precondition DFT's relaxation, 2 runs (2 atoms): 9 s each on 4 vCPUs (AMD EPYC).", "VASP, LAK relaxation, 2 runs (2 atoms, 3 steps): 47 s (2,000 k-points) and 73 s (17×17×17 k-mesh) on 4 vCPUs (Intel Xeon).", "VASP, LAK single point with band energies (2 atoms, 12×12×12 k-mesh, bands at 177 k-points): 41 s on 4 vCPUs (Intel Xeon).", "Together these used 16 vCPU-minutes."]}}